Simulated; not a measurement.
{"formula": "CaPbSe2", "space_group": "P4/mmm", "property": "electric field gradients and quadrupole couplings", "method": {"name": "r²SCAN+rVV10", "program": "dft", "known_error": "In our tests on 74 crystals, 83 quadrupole couplings of various elements lay typically 10% from the measured ones, and within 25% four times in five, though small ones can be far off."}, "notes": ["The gradients are for atoms at rest. Vzz is the tensor's principal value of largest size. A coupling is the size of eQVzz/h, for the isotope's tabulated quadrupole moment Q (Stone, IAEA, INDC(NDS)-0833, 2021). A site's number counts its element's sites in the structure's order.", "Spin–orbit coupling is left out, which can move the gradients at and beside Pb. In our tests it moved some heavy elements' by next to nothing, and Bi's in Bi₂Se₃ by over half.", "We haven't compared a gradient at Pb with measurement, so the known error doesn't cover it.", "The remaining notes are on the crystal's structure and ground state.", "The ground state's two gaps alone don't show whether spin–orbit coupling has inverted the bands.", "Without spin–orbit coupling, the gap in r²SCAN+rVV10 of a compound of Pb, Bi or Po can be far wider than the real one, as it is in PbTe and Bi₂Te₃.", "With spin–orbit coupling a gap in r²SCAN+rVV10 is usually too narrow, unless the bands are inverted, so it needn't be nearer the real one than the gap without."], "values": {"sites": {"Ca": {"Vzz_1e21_V_per_m2": 0.034, "asymmetry": 0.0, "Vzz_axis": "along c (towards a neighbouring Se)", "isotope": "43Ca", "quadrupole_coupling_size_MHz": 0.034, "highest_NQR_line_MHz": 0.007}, "Pb": {"Vzz_1e21_V_per_m2": 0.33, "asymmetry": 0.0}, "Se1": {"Vzz_1e21_V_per_m2": -10.8, "asymmetry": 0.0}, "Se2": {"Vzz_1e21_V_per_m2": 10.5, "asymmetry": 0.0}}}, "structure": {"cell": {"a": 4.275, "c": 6.04}, "sites": [["Ca", "1a", 0, 0, 0], ["Pb", "1d", 0.5, 0.5, 0.5], ["Se", "1b", 0, 0, 0.5], ["Se", "1c", 0.5, 0.5, 0]], "relaxed_in": "r²SCAN+rVV10", "starting_structure": "a calculated one from the Materials Project"}, "ground_state": {"method": "r²SCAN+rVV10", "program": "dft", "energy_above_hull_meV_per_atom": 16, "magnetic_order": "none"}, "run_times": {"this_property": ["r²SCAN+rVV10 single point with electric field gradients (4 atoms, 360 k-points): 9 s on 4 vCPUs (Intel Xeon)."]}}